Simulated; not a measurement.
{"formula": "VFe2Ni9", "space_group": "P4/mmm", "property": "plasma frequency and Fermi velocity", "method": {"name": "r²SCAN", "program": "The DFT code and BoltzTraP2 26.3.1", "known_error": "In our tests on 28 metals, its plasma frequencies missed the measured ones by 13% in the median and were mostly too high, most of all in the magnets Fe and FeSn, at 1.7 and 2.6 times the measured."}, "notes": ["BoltzTraP2 interpolated the bands from 1330 irreducible k-points. The sums over the Fermi surface are at 300 K, without spin–orbit coupling. The plasma frequency is Drude's, unscreened. All electrons are taken to have one mean free path λ, which isn't calculated. Correlations that make electrons heavier are left out.", "These are the figures of the magnetic order that is given, and can change much with that order.", "The remaining notes are on the crystal's structure and ground state.", "r²SCAN puts the magnetic metals Cr, Fe and Co too low in energy beside many of their compounds, so one that has been made can seem unstable, most of all where that element is among its competing phases.", "r²SCAN can give a metal moments that are too large, or that the real one lacks, and can choose the wrong order."], "caution": "The crystal's structure or ground state is in some doubt; see the notes after the results.", "values": {"plasma_frequency_eV": 2.32, "rms_fermi_velocity_1e5_m_per_s": 2.13, "resistivity_times_mean_free_path_1e-16_ohm_m2": 23.9, "lowest_plasma_frequency_eV": 1.03, "highest_plasma_frequency_eV": 2.75, "resistivity_times_mean_free_path_along_best_axis_1e-16_ohm_m2": 16.7, "resistivity_times_mean_free_path_along_worst_axis_1e-16_ohm_m2": 179}, "structure": {"cell": {"a": 3.514, "c": 10.557}, "sites": [["V", "1a", 0, 0, 0], ["Fe", "2g", 0, 0, 0.3351], ["Ni", "1c", 0.5, 0.5, 0], ["Ni", "2e", 0, 0.5, 0.5], ["Ni", "2h", 0.5, 0.5, 0.333], ["Ni", "4i", 0, 0.5, 0.1656]], "relaxed_in": "r²SCAN", "starting_structure": "a calculated one from the Alexandria database"}, "ground_state": {"method": "r²SCAN", "program": "dft", "energy_above_hull_meV_per_atom": 19, "magnetic_order": "antiferromagnetic", "kind_of_order_is_decided_in_this_method": false}, "notes_on_the_results": {"notes": ["The plasma frequency is 2.75 eV in the ab plane and 1.03 along c, with a root mean square of 2.32. On their own k-mesh, these sums have 0.50 states per eV and atom at the Fermi level.", "The resistivity times λ is 16.7 × 10⁻¹⁶ Ω m² in the ab plane and 179 along c, with a harmonic mean of 23.9.", "The remaining notes are on the crystal's structure and ground state.", "The magnetic order is undecided, since the lowest states are too close to rank with confidence."]}, "run_times": {"this_property": ["r²SCAN single point with band energies, 22 runs (24 atoms, 392 k-points, spin-polarised): from 60 s to 2.3 min (both of those: bands at 190 k-points) on 16 vCPUs (AMD EPYC), summing to 37 min.", "BoltzTraP2, band interpolation and Boltzmann transport, 5 runs (24 atoms): from 7 s (36 bands, 56 irreducible k-points) to 25 s (38 bands, 1,330 irreducible k-points) on 4 vCPUs, summing to 59 s.", "Together these used 9.9 vCPU-hours."]}}